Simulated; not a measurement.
{"formula": "BaYAl", "space_group": "Cmcm", "property": "plasma frequency and Fermi velocity", "method": {"name": "r²SCAN+rVV10", "program": "The DFT code and BoltzTraP2 26.3.1", "known_error": "In our tests on 28 metals, its plasma frequencies missed the measured ones by 13% in the median and were mostly too high, most of all in the magnets Fe and FeSn, at 1.7 and 2.6 times the measured."}, "notes": ["BoltzTraP2 interpolated the bands from 7473 irreducible k-points. The sums over the Fermi surface are at 300 K, without spin–orbit coupling, averaged over magnetic domains. The plasma frequency is Drude's, unscreened. All electrons are taken to have one mean free path λ, which isn't calculated. Correlations that make electrons heavier are left out.", "These are the figures of the magnetic order that is given, and can change much with that order."], "caution": "The crystal's structure or ground state is in some doubt; see the notes after the results.", "structure": {"cell": {"a": 4.396, "b": 24.486, "c": 4.193}, "sites": [["Ba", "4c", 0, 0.1791, 0.25], ["Y", "4c", 0, 0.4402, 0.25], ["Al", "4c", 0, 0.034, 0.25]], "relaxed_in": "r²SCAN+rVV10", "starting_structure": "a calculated one from the Alexandria database"}, "values": {"plasma_frequency_eV": 1.62, "rms_fermi_velocity_1e5_m_per_s": 2.41, "resistivity_times_mean_free_path_1e-16_ohm_m2": 52.8, "lowest_plasma_frequency_eV": 1.01, "highest_plasma_frequency_eV": 1.95, "resistivity_times_mean_free_path_along_best_axis_1e-16_ohm_m2": 38.4, "resistivity_times_mean_free_path_along_worst_axis_1e-16_ohm_m2": 91.3}, "ground_state": {"method": "r²SCAN+rVV10", "program": "dft", "energy_above_hull_meV_per_atom": 95, "magnetic_order": "antiferromagnetic"}, "notes_on_the_results": {"notes": ["The plasma frequency is 1.95 eV along a, 1.74 along c and 1.01 along b, with a root mean square of 1.62. On their own k-mesh, these sums have 0.65 states per eV and atom at the Fermi level.", "The resistivity times λ is 38.4 × 10⁻¹⁶ Ω m² along a, 50.3 along c and 91.3 along b, with a harmonic mean of 52.8.", "The remaining notes are on the crystal's structure and ground state.", "Only some starts reach its moments, and DFT often gives such a metal moments that the real one lacks, so this one's may not be real.", "In its magnetic order, a distortion strains the crystal by up to 0.9% and shifts atoms by up to 0.05 Å, which is averaged out in the structure that is given."]}, "run_times": {"this_property": ["r²SCAN+rVV10 single point with band energies, 20 runs (12 atoms, 240 k-points, spin-polarised): from 26 s (bands at 128 k-points) to 1.9 min (bands at 388 k-points) on 16 vCPUs, summing to 24 min.", "BoltzTraP2, band interpolation and Boltzmann transport, 5 runs (12 atoms, 20 bands): from 4 s (64 irreducible k-points) to 36 s (2,714 irreducible k-points) on 4 vCPUs (Intel Xeon), summing to 57 s.", "BoltzTraP2, band interpolation and Boltzmann transport (12 atoms, 20 bands, 7,473 irreducible k-points): 2.7 min on 32 vCPUs (Intel Xeon).", "Together these used 7.9 vCPU-hours."]}}